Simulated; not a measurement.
{"formula": "Pd8AuGa2", "space_group": "C2/m", "property": "Mössbauer parameters", "of": {"nucleus": "197Au"}, "method": {"name": "r²SCAN", "program": "dft", "known_error": "Those of linear gold(I) were 11 to 38% too small, and those of square-planar gold(III) up to 1.9 mm/s off, most of all where the measured one is near zero."}, "notes": ["Spin–orbit coupling is left out, which can move the gradients at and beside Au. In our tests it moved some heavy elements' by next to nothing, and Bi's in Bi₂Se₃ by over half."], "structure": {"cell": {"a": 13.778, "b": 4.024, "c": 6.343, "beta": 110.12}, "sites": [["Pd", "4i", 0.1044, 0, 0.4706], ["Pd", "4i", 0.1794, 0, 0.9261], ["Pd", "4i", 0.3449, 0, 0.7769], ["Pd", "4i", 0.4576, 0, 0.2721], ["Au", "2a", 0, 0, 0], ["Ga", "4i", 0.2832, 0, 0.3388]], "relaxed_in": "r²SCAN", "starting_structure": "a calculated one from the Alexandria database"}, "values": {"sites": {"Au": {"isomer_shift_mm_per_s": null, "quadrupole_splitting_mm_per_s": -0.5, "Vzz_1e21_V_per_m2": -4.41, "asymmetry": 0.69, "Vzz_axis": "at 26° to its shortest bond (to Pd)"}}}, "ground_state": {"method": "r²SCAN", "program": "dft", "energy_above_hull_meV_per_atom": 8, "magnetic_order": "none"}, "notes_on_the_results": {"notes": ["The parameters are for atoms at rest. Velocities are for the γ ray of 77.3 keV. The splitting has the sign of eQVzz, for the ground level's tabulated quadrupole moment Q of +547 mb (Stone, IAEA, INDC(NDS)-0833, 2021).", "At Au the isomer shift comes out as +1.35 mm/s.", "At Au, a coarser mesh of k-points changes the quadrupole splitting by 0.02 mm/s.", "By Löwdin's projections in the DFT code, Au's d orbitals hold 9.70 electrons, and dxy + dx²−y² − (dxz + dyz)/2 − dz² is +0.03, with z along the axis of Vzz. These counts move charge from anions to cations, so they compare only between sites with like neighbours, and to about 0.03 electron. A positive imbalance makes Vzz more positive, but uneven p orbitals, which aren't counted, often outweigh it.", "The isomer shift is against a source in Pt, from the density at the nucleus by a straight line that is fitted to the measured shifts of 12 sites. It misses those by nearly a fifth of their range, so the shift isn't given as a value."]}, "run_times": {"this_property": ["r²SCAN single point with electric field gradients (11 atoms, 1,250 k-points): 59 s on 16 vCPUs (Intel Xeon).", "r²SCAN single point with electric field gradients on a coarser k-mesh as a check (11 atoms, 576 k-points): 48 s on 4 vCPUs (Intel Xeon).", "r²SCAN single point (11 atoms, 576 k-points): 23 s on 16 vCPUs (AMD EPYC).", "Together these used 25 vCPU-minutes."]}}